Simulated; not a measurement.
{"formula": "ZnS", "space_group": "P6_3mc", "property": "lattice thermal conductivity", "of": {"temperature_K": 600}, "method": {"name": "the phonons' Boltzmann equation with three-phonon, four-phonon and isotope scattering, and wave-like tunnelling between branches, on forces from r²SCAN", "program": "The DFT code, phono3py 4.13 and FourPhonon 1.3, with our own scripts for the force constants", "known_error": "In our test of r²SCAN near 300 K on 7 crystals with such strongly damped phonons, it was typically a factor of 1.4 from the measured value, and mostly too low."}, "notes": ["The conductivity is a mean over directions, for the perfect lattice as it is at 0 K, whether or not that survives to this temperature.", "The force constants were fitted to the forces in 84 randomly displaced supercells, with Born charges found by perturbation theory with r²SCAN.", "The strongest bonds set the cubic forces' share, which says little of a loosely held atom.", "The carriers' medians are weighted by the heat that each mode carries, and that of the free path needn't be the product of the other two. These medians follow whichever modes still carry the heat, so more scattering can raise them.", "Branches are counted from the lowest at each wavevector.", "The phonons' mesh has 507 wavevectors, and a listed mode's share of the heat is that of all its equivalent wavevectors together. The modes nearest Γ also stand for the longer waves that the mesh misses, so their shares, and those of the lowest frequencies, depend on the mesh. The four-phonon rates are sampled at random, so the lifetime and share of a mode that is scattered mostly that way can be far off.", "Tunnelling between branches is in the conductivity, and is left out of the shares of the heat and of the medians.", "The grains' walls are taken to scatter every phonon. The values by axis within one grain have the bulk crystal's tunnelling.", "An element's sites are numbered in the order in which the structure lists them.", "Wavevectors q are in the reciprocal axes of the conventional cell.", "The remaining notes are on the crystal's structure and ground state.", "The gap in r²SCAN is typically 20 to 30% too narrow, by our tests."], "caution": "Some of these results are doubtful; see the notes after them.", "structure": {"cell": {"a": 3.81, "c": 24.913}, "sites": [["Zn", "2a", 0, 0, 0], ["Zn", "2b", "1/3", "2/3", 0.1249], ["Zn", "2b", "1/3", "2/3", 0.3751], ["Zn", "2b", "1/3", "2/3", 0.75], ["S", "2a", 0, 0, 0.0937], ["S", "2b", "1/3", "2/3", 0.2186], ["S", "2b", "1/3", "2/3", 0.4688], ["S", "2b", "1/3", "2/3", 0.8438]], "relaxed_in": "r²SCAN", "starting_structure": "a measured one from the Crystallography Open Database"}, "values": {"conductivity_W_per_m_K": 12, "conductivity_by_axis_W_per_m_K": {"a": 13, "b": 13, "c": 10}, "isotopically_pure_conductivity_W_per_m_K": 12, "conductivity_in_100_nm_grains_W_per_m_K": 5.6, "conductivity_by_axis_within_one_100_nm_grain_W_per_m_K": {"a": 6.1, "b": 6.1, "c": 4.6}, "frequency_below_which_heat_is_carried_in_100_nm_grains_cm-1": {"50%": 69, "90%": 135}, "percent_of_heat_by_the_lowest_three_branches_in_100_nm_grains": 30, "lattice_thermal_diffusivity_mm2_per_s": 5.8, "isochoric_heat_capacity_MJ_per_m3_K": 2.06, "heat_carriers": {"median_free_path_nm": 130, "median_speed_km_per_s": 2.7, "median_lifetime_ps": 46, "percent_of_heat_capacity_that_carries_half_the_heat": 0.78}, "frequency_below_which_heat_is_carried_cm-1": {"50%": 49, "90%": 109}, "percent_of_heat_by_frequency_cm-1": {"0 to 40": 28, "40 to 60": 32, "60 to 80": 21, "80 to 100": 8, "100 to 120": 3, "120 to 140": 4, "over 140": 4}, "percent_of_heat_by_branch": {"1": 16, "2": 18, "3": 8, "4": 8, "5": 18, "6": 3, "7 to 48": 30}, "modes_that_carry_the_most_heat": [{"branch": 5, "at": "q = (1/13, 0, 1/3)", "equivalent_wavevectors": 12, "frequency_cm-1": 48, "speed_km_per_s": 5.0, "lifetime_ps": 59, "percent_of_heat": 7.0}, {"branch": 5, "at": "q = (1/13, 0, 0)", "equivalent_wavevectors": 6, "frequency_cm-1": 42, "speed_km_per_s": 5.0, "lifetime_ps": 88, "percent_of_heat": 6.3}, {"branch": 2, "at": "q = (1/13, 0, 1/3)", "equivalent_wavevectors": 12, "frequency_cm-1": 26, "speed_km_per_s": 3.0, "lifetime_ps": 140, "percent_of_heat": 6.3}, {"branch": 1, "at": "q = (1/13, 0, 1/3)", "equivalent_wavevectors": 12, "frequency_cm-1": 25, "speed_km_per_s": 2.7, "lifetime_ps": 150, "percent_of_heat": 4.9}, {"branch": 2, "at": "q = (1/13, 0, 0)", "equivalent_wavevectors": 6, "frequency_cm-1": 22, "speed_km_per_s": 2.7, "lifetime_ps": 180, "percent_of_heat": 3.6}, {"branch": 1, "at": "q = (1/13, 0, 0)", "equivalent_wavevectors": 6, "frequency_cm-1": 21, "speed_km_per_s": 2.6, "lifetime_ps": 150, "percent_of_heat": 2.9}, {"branch": 5, "at": "q = (0, 0, 1/3)", "equivalent_wavevectors": 2, "frequency_cm-1": 27, "speed_km_per_s": 5.9, "lifetime_ps": 90, "percent_of_heat": 1.7}, {"branch": 3, "at": "q = (1/13, 0, 1/3)", "equivalent_wavevectors": 12, "frequency_cm-1": 32, "speed_km_per_s": 2.6, "lifetime_ps": 84, "percent_of_heat": 1.7}], "heat_capacity_weighted_anharmonic_linewidth_percent_of_frequency": 4.1, "cubic_forces_at_classical_thermal_displacements_percent_of_harmonic": 29, "four_phonon_percent_of_heat_carrying_phonons_scattering": 30, "tunnelling_percent_of_conductivity": 3}, "ground_state": {"method": "r²SCAN", "program": "dft", "energy_above_hull_meV_per_atom": 0, "magnetic_order": "none"}, "notes_on_the_results": {"notes": ["The conductivity would be 49% higher without four-phonon scattering, and 1% lower in the relaxation-time approximation.", "Our own correction for the longest sound waves, which phono3py's mesh samples poorly, gives 14% of the conductivity.", "Tunnelling isn't calculated again for the mean values without four-phonon scattering, with one isotope of each element and in grains, but is held at 0.41 W/(m K).", "By the fitted force constants, the lowest optical mode at Γ is 34 cm⁻¹, moving the atoms mostly perpendicular to c, with 69% of its kinetic energy on Zn (33% on Zn2 and 24% on Zn1) and 31% on S (15% on S1 and 10% on S3); and the lowest mode of the waves that double the cell, at A, is 18 cm⁻¹, moving the atoms mostly perpendicular to c, with 68% of its kinetic energy on Zn (17% on Zn1 and 17% on Zn2) and 32% on S. Under 40 cm⁻¹ the fit can be off by tens of cm⁻¹, and can hide a weak instability.", "At 600 K its phonons are strongly damped. Heat then also shifts their frequencies, which is left out, and can change the value by a third or more.", "A separate calculation of its harmonic spectrum, by frozen waves, found no imaginary mode at its own wavevectors."]}, "run_times": {"this_property": ["Drawing of randomly displaced supercells: 3 s on 4 vCPUs (AMD EPYC).", "r²SCAN single point, 88 runs: from 8 s (48 atoms, 9 k-points) to 32 s (80 atoms, 12 k-points) on 16 vCPUs (AMD EPYC), summing to 21 min.", "r²SCAN DFPT permittivity and Born charges with their ground state (16 atoms, 98 k-points, further k-points of its own for the field's response): 71 s on 16 vCPUs (Intel Xeon).", "phono3py and FourPhonon, phonon Boltzmann transport with three-phonon scattering and randomly sampled four-phonon processes, after a fit of force constants to given forces (16 atoms, 507 three-phonon q-points): 6.1 min on 16 vCPUs (AMD EPYC).", "Together these used 7.5 vCPU-hours."]}}